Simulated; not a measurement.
{"formula": "EuNpO4", "space_group": "R-3m", "property": "magnetic ground state among collinear orders", "method": {"name": "r²SCAN+U (U = 1 eV on Np)", "program": "dft", "known_error": "Our tests don't give its error for the magnetic order of a compound of Np or Pu, and it can choose the wrong order, or give one to a crystal that really has none."}, "notes": ["The moments are spins alone, and a site's is that within a sphere whose radius is about 0.4 of its atom's shortest bond.", "A label such as O1 counts that element's sites, in the structure's order.", "The values with spin–orbit coupling rest on a further run, with no atom moved and the spins started along c. All the others leave it out. A small change in an actinide's spin doesn't show that the coupling matters little.", "The polarisation is averaged over about 0.1 eV.", "r²SCAN can make the volume of a compound of divalent Eu 5% too small. It also binds trivalent Eu too weakly, by about 0.6 eV for each Eu atom beyond its usual error, in our test against measurement.", "The moments on neptunium are the spins alone, without the orbital moment, which opposes the spin and is usually as large or larger. The real moments on neptunium, and their order, may be quite different, or they may vanish."], "caution": "Some of these results are doubtful; see the notes after them.", "structure": {"cell": {"a": 3.9, "c": 17.916}, "sites": [["Eu", "3a", 0, 0, 0], ["Np", "3b", 0, 0, 0.5], ["O", "6c", 0, 0, 0.1328], ["O", "6c", 0, 0, 0.3831]], "relaxed_in": "r²SCAN+U (U = 1 eV on Np)", "starting_structure": "a calculated one, made by putting other elements into a structure from the Materials Project or the Crystallography Open Database and relaxing it with the learned potential PET-OMat"}, "values": {"magnetic_order": "ferromagnetic", "kind_of_order_is_decided_in_this_method": true, "net_moment_μB_per_formula_unit": 8.0, "magnetisation_T": 1.19, "site_moments_μB": {"Eu": 6.02, "Np": 1.83, "O1": -0.07, "O2": -0.13}, "spin_polarisation_at_fermi_level_percent": 100, "whole_band_gap_of_the_insulating_spin_eV": 3.23, "with_spin_orbit": {"sizes_of_spin_moments_μB": {"Eu": 5.99, "Np": 1.71}, "net_spin_moment_μB_per_formula_unit": 7.88}, "without_it_on_the_same_k_points": {"sizes_of_spin_moments_μB": {"Eu": 6.02, "Np": 1.83}, "net_spin_moment_μB_per_formula_unit": 8.0}, "list_of_orders": [{"order": "parallel spins", "energy_meV_per_magnetic_atom": 0}, {"order": "spins opposed in all of the Np–Np pairs at 3.85 Å, half at 3.93 Å, 2/3 at 6.38 Å and all at 6.84 Å", "energy_meV_per_magnetic_atom": 5.7}, {"order": "spins opposed in all of the Np–Np pairs at 3.85 Å, half at 3.93 Å, 1/3 at 6.38 Å and none at 6.84 Å", "energy_meV_per_magnetic_atom": 6.3}, {"order": "spins opposed in none of the Np–Np pairs at 3.85 Å, none at 3.93 Å, all at 6.38 Å and none at 6.84 Å", "energy_meV_per_magnetic_atom": 7.5}, {"order": "Eu opposed to Np", "energy_meV_per_magnetic_atom": 13.9}]}, "ground_state": {"method": "r²SCAN+U", "program": "dft", "energy_above_hull_meV_per_atom": 0}, "notes_on_the_results": {"notes": ["By their coarse meshes of k-points, the list's energies can be several meV off.", "Its Eu has a moment of about 6 μB, which marks it as trivalent, or nearly so. The real trivalent ion has no moment in its ground state, since its orbital moment, which is left out here, cancels its spin. r²SCAN+U also puts its one empty majority-spin 4f level at or just above the Fermi level, which closes any real gap or makes it far too narrow.", "This is the lowest state found from 11 collinear starts. The list's distances and energies, per Eu or Np atom, are from rougher runs with fewer k-points, on the structure relaxed from parallel spins. With the two compared states relaxed and with the full k-points, the best other state lies 4.3 meV per Eu or Np atom higher. The gap depends on the magnetic order: on the k-points of the final runs in r²SCAN+U, an order with opposed spins at +4.3 meV per Eu or Np atom has a gap of about 0.3 eV, where the given order has none. The list leaves out further states, from +7.7 up.", "An order of the f orbitals strains the crystal by up to 1.4% and shifts atoms by up to 0.02 Å, which is averaged out in the structure that is given. Before that averaging, Np has 8 O (2 at 2.10, 4 at 2.31 and 2 at 2.37 Å); Eu has 8 O (2 at 2.38, 4 at 2.41 and 2 at 2.44 Å).", "The electrons with a U may settle in several states, and this is the lowest that a search found in this cell. The orbitals with a U have less symmetry than the starting structure, and the atoms were free to follow. An order of f orbitals can distort a crystal far more here than it really does. A run that starts from free atoms' orbitals, with high parallel spins, ends instead in another metallic state. That lies 18 meV per atom above the lowest state that a search of the orbitals finds, with both on a starting guess that a learned potential had relaxed and DFT hadn't.", "It is a half-metal, with its gap in the minority spin. r²SCAN puts europium's filled 4f states too high, which often closes a gap, and then makes its magnetic order and spin polarisation unreliable. In that functional the crystal's electrons nearly fill whole bands, so the real one may well be a semiconductor.", "Spin–orbit coupling takes the ground state's density of states at the Fermi level from 0.21 to 0.26 per eV per atom."]}}